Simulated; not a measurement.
{"step": "SiH2I2* → SiH2I* + I*", "face": "C54-TiSi₂(131)", "about": "Part of a network of reactions for the thermal atomic layer deposition of TiSi2 on itself. The slab was cut from the crystal at rev-vdW-DF2's lattice (a = 4.805, b = 8.267, c = 8.541 Å), and is 7.5 Å thick, with its lowest 50% of atoms held and Si and Ti outermost. In rev-vdW-DF2 its surface energy is 10% above that of the lowest face that was tried, (111), at chemical potentials midway between those of the film's equilibria with its two neighbouring solids. In rev-vdW-DF2's tests of this slab with Cl, CO and an adatom, a finer k-mesh than the energies' moved an energy of adsorption by up to 0.01 eV (0.8%), a wider cell (where the site was the same) by 0.008 eV (0.5%), and more held layers by 0.01 eV (0.7%), where the percentages are of those energies' mean size. By rev-vdW-DF2's static energies this ending would take up more Si even at the film's Si-poor limit, so a lone fragment here binds to a face that would probably be partly covered. The film is taken to be this form of the crystal, though it may grow in another, or be amorphous.", "method": "Plane-wave PAW DFT in our DFT code. rev-vdW-DF2 made the structures and vibrations, from starts that learned potentials proposed, and r²SCAN+rVV10, optB88-vdW and RPBE are single points on those structures. optB88-vdW is close kin to rev-vdW-DF2, so their agreement shows little, and RPBE has no dispersion, so it binds large fragments too weakly. A star marks what is adsorbed. Each fragment is alone in its cell on a clean face, where a film that grows is crowded and rough. Energies are electronic, with no zero-point energy unless they say so. The slab is Ti24Si48, with its lowest 36 atoms held, in a cell of 1.11 nm² by 25 Å, with a dipole correction. Its k-mesh is 2×2 shifted for structures and 3×3 shifted for energies, which are extrapolated from a Gaussian smearing of 0.2 eV. Each energy had a search for lower electronic states. rev-vdW-DF2's also tested for a magnet, and the other methods have spin only where it found one. Wavenumbers are with the slab held still, so by the reduced mass the stretch of a bond to one of its atoms is too low, by up to about half where that atom is much the lighter. Reactants and products are each at their lowest found, and apart, from runs that aren't among those timed here. For a metal complex that any cycle doses, a whole silane, H2, O2, O3 and N2O, that is only among the forms in which it lands from the gas. Free molecules and solids were relaxed in rev-vdW-DF2 too, in cells and meshes of their own, and each method has one cutoff for them and the slab. Atoms count as bonded within 1.22 times the sum of their covalent radii plus 0.1 Å, and hollows of different stacking aren't told apart.", "search": "The learned potential PET-MAD began 18 scans and 40 guesses with the bonds half made, and refined the lowest, which it also tried at 24 other places. Another learned potential climbed from 32 copies of the lowest tops. DFT tried 4 of the lowest paths, and a lower one may exist. Moves between sites and conformers are taken to be faster than the step. One calculator jumped between all these structures, which is the likely cause of any warning on its trajectory's energy.", "known_errors": ["Against 15 barriers of small molecules on Ru, Rh, Ir and NiAl, derived from measurements (three are those of functionals that match molecular beams, one of them RPBE), the mean absolute error was 0.41 eV (46% of the mean size) in rev-vdW-DF2, 0.50 (55%) in r²SCAN+rVV10, 0.35 (39%) in optB88-vdW and 0.16 (18%) in RPBE. On average rev-vdW-DF2 put the 7 from the gas 0.56 eV (77%) too low, the 5 splittings on the surface 0.29 eV (31%) too low and the 3 recombinations 0.28 eV (22%) too high. In rev-vdW-DF2, 29 differences between them of over 0.2 eV (0.87 on average) were 58% off, and 86% had the right sign. So rev-vdW-DF2 missed our pass mark (0.2 eV and 25%, with differences under 50% off and 85% right in sign). RPBE met it. Trends between faces are barely tested. No measured case had a halogen, a precursor or a large ligand, or was on Mo or a silicide.", "A random 162 steps were searched again on PET-MAD alone, about three times as hard and from another seed. In rev-vdW-DF2 its top was over 0.1 eV lower (about 14% of a typical barrier) in 24, and that much higher in 11. Only 10 of the lower ones were converged saddles that lead to the products, and those were at most 0.5 eV lower.", "As a test of the program alone, VASP made r²SCAN+rVV10 single points on the same structures for 1099 steps of smaller fragments without spin. Its barriers differed from our DFT code's by a mean 0.004 eV (0.6% of their mean size), and by at most 0.03."], "outcome": "The top is a saddle that was converged on DFT's forces, with a negative curvature along its mode. DFT relaxations from its two sides gave the structures before and after it. Those could stop at 0.05 eV/Å, so either may be a shelf and no true minimum.", "top_above_the_reactants_eV": {"rev-vdW-DF2": 0.08, "r²SCAN+rVV10": 0.04, "optB88-vdW": 0.1, "RPBE": 0.07, "range": "0.06 eV, of values near zero (0.06 eV without RPBE)"}, "top_above_the_free_molecule_eV": {"rev-vdW-DF2": -2.2, "r²SCAN+rVV10": -2.2, "optB88-vdW": -2.18, "RPBE": -0.91, "range": "1.29 eV, 69% of their mean size (0.02 eV without RPBE)", "signs": "agree"}, "reaction_energy_eV": {"rev-vdW-DF2": -1.09, "r²SCAN+rVV10": -1.14, "optB88-vdW": -1.1, "RPBE": -1.15, "range": "0.06 eV, 5% of their mean size (0.05 eV without RPBE)", "signs": "agree"}, "rates": {"about": "By transition-state theory, at kT/h over the highest in free energy of the top and the two sides, with no tunnelling, diffusion or count of equivalent paths. Where two fragments meet, a constant is per site, and is to be multiplied by both coverages. The adsorbate's atoms vibrate harmonically on a rigid slab, with imaginary modes and those under 50 cm⁻¹ raised to that, which understates the entropy of what is loosely bound.", "°C": [200, 300, 400], "forward": {"rev-vdW-DF2_zero_point_change_to_the_top_eV": 0.0, "rev-vdW-DF2_prefactor_over_the_top_at_300_°C_per_s": "2.7e+12", "log10_rate_constant_per_s": {"rev-vdW-DF2": [11.6, 11.7, 11.8], "r²SCAN+rVV10": [12.1, 12.1, 12.2], "optB88-vdW": [11.4, 11.6, 11.7], "RPBE": [11.7, 11.9, 12.0], "range": [0.7, 0.5, 0.5], "range_without_RPBE": [0.7, 0.5, 0.5]}}, "backward": {"rev-vdW-DF2_zero_point_change_to_the_top_eV": 0.0, "rev-vdW-DF2_prefactor_over_the_top_at_300_°C_per_s": "1.5e+12", "log10_rate_constant_per_s": {"rev-vdW-DF2": [-0.3, 1.9, 3.4], "r²SCAN+rVV10": [-0.3, 1.9, 3.4], "optB88-vdW": [-0.6, 1.7, 3.2], "RPBE": [-0.8, 1.5, 3.1], "range": [0.5, 0.4, 0.3], "range_without_RPBE": [0.3, 0.2, 0.2]}}, "from_the_gas": {"about": "Of an ideal gas that is trapped at every collision, and then either leaves or takes this step, on 15 sites a nm².", "collisions_per_site_and_s_at_10_Pa": [4800.0, 4400.0, 4000.0], "log10_chance_per_collision": {"rev-vdW-DF2": [0.0, 0.0, 0.0], "r²SCAN+rVV10": [0.0, 0.0, 0.0], "optB88-vdW": [0.0, 0.0, 0.0], "RPBE": [0.0, 0.0, 0.0], "range": [0.0, 0.0, 0.0], "range_without_RPBE": [0.0, 0.0, 0.0]}}}, "in_rev-vdW-DF2": {"apart": {"SiH2I2*": "I to 2 Ti; Si to 1 Si and 1 Ti; H to 1 Ti; I to 1 Ti", "I*": "I to 1 Ti", "SiH2I*": "Si to 2 Ti; H to 1 Ti; I to 1 Ti"}, "along_the_path": {"before": {"eV_against_the_top_on_the_structures_mesh": -0.08, "parting_I1–Si2_Å": 3.01, "bonded": "I to 2 Ti; Si to 1 Si and 1 Ti; H to 1 Ti; I to 1 Ti"}, "top": {"eV_against_the_top_on_the_structures_mesh": 0.0, "parting_I1–Si2_Å": 3.33, "bonded": "I to 2 Ti; Si to 2 Si and 1 Ti; H to 1 Ti; I to 1 Ti"}, "after": {"eV_against_the_top_on_the_structures_mesh": -0.81, "parting_I1–Si2_Å": 4.51, "bonded": "I to 2 Ti; Si to 1 Si and 2 Ti; I to 1 Ti"}}, "at_the_top": {"bonds_to_the_slab_Å": {"I1–Ti(s)": [2.93, 3.02], "Si2–Si(s)": [2.35, 2.91], "Si2–Ti(s)": [2.9], "H4–Ti(s)": [2.06], "I5–Ti(s)": [2.82]}, "own_bonds_Å": {"Si2–H3": 1.5, "Si2–H4": 1.57, "Si2–I5": 2.68}, "bader_charge_e": -0.87, "bader_charges_e": {"I1": -0.49, "Si2": 1.33, "H3": -0.61, "H4": -0.65, "I5": -0.45}, "work_function_eV": {"clean": 4.38, "with_it": 4.52}, "d_band_centre_of_the_bonded_atoms_when_clean_eV": 1.04, "largest_move_of_a_slab_atom_Å": 0.16, "wavenumbers_cm-1": "31i 31 38 71 87 92 104 150 266 465 663 688 1003 1652 2097", "structure_Å": "I1 0.00 0.00 2.19; Si2 2.36 2.34 1.95; H3 2.37 1.78 3.34; H4 0.92 2.95 1.77; I5 3.39 4.69 2.74; Ti(s) 1.04 -0.89 -0.50; Ti(s) 0.16 2.03 0.09; Si(s) 2.23 3.36 -0.77; Si(s) 2.66 1.05 0.01; Ti(s) 3.77 5.29 0.01"}}, "doubts": ["Some of these results are doubtful; see the notes after them."], "notes_on_the_results": {"doubts": ["On PET-MAD the molecule broke as it landed in 44 of 112 tries, so it probably also has a faster way to split than this one."]}, "run_times": ["a search for a fragment's poses with the learned potential PET-MAD (77 atoms): 665 s on 16 vCPUs (AMD EPYC).", "a search for a step's saddles with the learned potential PET-MAD (77 atoms): 851 s on 16 vCPUs (Intel Xeon).", "rev-vdW-DF2 search for a saddle and its ends in our DFT code, with the learned potential PET-MAD choosing the steps, 2 runs (77 atoms): 473 to 858 s each on 16 vCPUs (AMD EPYC, Intel Xeon).", "rev-vdW-DF2 relaxation of a slab in our DFT code (72 atoms): 31 s on 16 vCPUs (AMD EPYC).", "rev-vdW-DF2 single point on a slab in our DFT code, with a search for lower electronic states, 3 runs (72 to 77 atoms): 14 to 403 s each on 16 vCPUs (AMD EPYC, Intel Xeon).", "r²SCAN+rVV10 single point on a slab in our DFT code, with a search for lower electronic states, 2 runs (72 to 77 atoms): 104 to 259 s each on 16 vCPUs (AMD EPYC, Intel Xeon).", "optB88-vdW single point on a slab in our DFT code, with a search for lower electronic states, 2 runs (72 to 77 atoms): 31 to 48 s each on 16 vCPUs (AMD EPYC).", "RPBE single point on a slab in our DFT code, with a search for lower electronic states, 2 runs (72 to 77 atoms): 38 to 40 s each on 16 vCPUs (AMD EPYC, Intel Xeon).", "searches for saddles and their ends with a learned potential, and not DFT (77 atoms): 14 s on one shared H100.", "rev-vdW-DF2 force constants of an adsorbate by finite differences in our DFT code (77 atoms): 522 s on 16 vCPUs (Intel Xeon)."]}